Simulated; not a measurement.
{"formula": "Zr3SiC", "space_group": "Cmcm", "property": "optical response and colour of a metal", "method": {"name": "r²SCAN", "program": "dft", "known_error": "In our tests on 21 metals, its reflectance near 633 nm missed the measured one by 4 percentage points in the median, but by 19 to 28 in copper, TiN and AuAl₂, and in an earlier test by 38 in VN."}, "notes": ["The spectrum is that of independent particles, without local fields or spin–orbit coupling. The free electrons' damping isn't calculated, but taken as 0.1 eV. The transitions between bands are smeared by 0.1 eV, and their lifetimes, which would smooth peaks and dips, are left out.", "A reflectance is a flat surface's at normal incidence, and the colour is that of its mirror reflection in daylight. They and ε are means over polarisations. The film is free-standing and has that mean ε, and the sunlight is AM1.5G. The sphere is far smaller than the wavelength, and a value for a range is a mean over photon energy.", "The lowest plasmon is taken as the first energy at which ε₁ rises through zero with an ε₂ under 2, or under 5 if that zero is sharp. The strongest peak of energy loss can lie far higher. Over 8 eV ε₁ often grazes zero, so the plasmon can be many eV wide, and another zero could have counted. Its energy hasn't been tested against measurement."], "values": {"unscreened_plasma_energy_of_free_electrons_eV": 3.79, "least_unscreened_plasma_energy_over_polarisations_eV": 2.95, "polarisation_of_plasmon_and_onset": "along a", "lowest_plasmon_eV": 17.85, "interband_onset_eV": null, "reflectance_percent": {"450 nm": 44, "550 nm": 45, "633 nm": 44, "650 nm": 44}, "permittivity_at_633_nm": {"ε1": 5.3, "ε2": 15}, "interband_ε2": {"0.5 eV": 37, "0.75 eV": 20, "1 eV": 19, "1.25 eV": 19, "1.5 eV": 17, "2 eV": 15, "3 eV": 12, "5 eV": 8.9}, "colour_CIELAB": {"L*": 72, "a*": -1, "b*": 1, "C*": 2}, "sunlight_absorbed_by_an_opaque_piece_percent": 50, "daylight_through_a_10_nm_film_percent": 29, "width_of_hyperbolic_range_eV": 0.0, "absorption_of_a_small_sphere_in_water_um2_per_um3": {"400 to 700 nm": 14, "700 to 1350 nm": 7.0}, "mean_interband_ε2_from_800_to_2500_nm": 20}, "structure": {"cell": {"a": 3.491, "b": 11.212, "c": 8.821}, "sites": [["Zr", "4c", 0, 0.0583, 0.25], ["Zr", "8f", 0, 0.3689, 0.0512], ["Si", "4c", 0, 0.7489, 0.25], ["C", "4a", 0, 0, 0]], "relaxed_in": "r²SCAN", "starting_structure": "a calculated one from the Alexandria database"}, "ground_state": {"method": "r²SCAN", "program": "dft", "energy_above_hull_meV_per_atom": 29, "magnetic_order": "none"}, "notes_on_the_results": {"notes": ["The free electrons' plasma energy is 3.79 eV (5.0 along a, 3.0 along b and 3.0 along c). The plasmon is given for light polarised along a, where the crystal conducts best. That polarisation's ε₁ first rises through zero at 1.30 eV, but with an ε₂ of 12 that is too damped to count as a plasmon. The lowest zero that is sharp, or has little loss, is the plasmon at 17.85 eV.", "For light polarised along a, the ε₂ of the transitions between bands is already over 1 at 0.3 eV, the lowest energy that is looked at, so no onset is given. A clear window, in which it stays under 1 just above the plasmon, is looked for only where the plasmon lies under 5 eV.", "At 633 nm, depending on the polarisation, it reflects 43% along a, 44% along b and 46% along c, a contrast of 4 points by the unrounded values.", "The absorption of a small sphere of it in water has no strong, clear peak between 0.5 and 5 eV, but rises to 49 μm² per μm³ by 5 eV. The sphere's plasmon needs ε₁ near −3.5 and a small ε₂.", "From 4.59 eV to 5.97 eV, ε₁ is negative for one polarisation and positive for another, and that is the widest of several such stretches. But to count as hyperbolic it has to be larger in size than ε₂ in both, and no such range is 0.05 eV wide. Within that stretch it comes nearest at 5.60 eV, where ε is 1.7 + 8.0i along a, −1.2 + 8.1i along b and 1.0 + 8.3i along c."]}, "run_times": {"this_property": ["r²SCAN single point with independent-particle optics (10 atoms, 432 k-points, 82 empty bands): 9.9 min on 4 vCPUs (AMD EPYC)."]}}